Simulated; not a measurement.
{"formula": "Co2Se3", "space_group": "R-3c", "property": "optical response and colour of a metal", "method": {"name": "r²SCAN", "program": "dft", "known_error": "In our tests on 21 metals, its reflectance near 633 nm missed the measured one by 4 percentage points in the median, but by 19 to 28 in copper, TiN and AuAl₂, and in an earlier test by 38 in VN."}, "notes": ["The spectrum is that of independent particles, without local fields or spin–orbit coupling. The free electrons' damping isn't calculated, but taken as 0.1 eV. The transitions between bands are smeared by 0.1 eV, and their lifetimes, which would smooth peaks and dips, are left out.", "A reflectance is a flat surface's at normal incidence, and the colour is that of its mirror reflection in daylight. They and ε are means over polarisations. The film is free-standing and has that mean ε, and the sunlight is AM1.5G. The sphere is far smaller than the wavelength, and a value for a range is a mean over photon energy. The dip is the lowest clear local minimum from 390 to 750 nm, and its place is only rough."], "caution": "Some of these results are doubtful; see the notes after them.", "structure": {"cell": {"a": 6.004, "c": 15.882}, "sites": [["Co", "12c", 0, 0, 0.151], ["Se", "18e", 0.3041, 0, 0.25]], "relaxed_in": "r²SCAN", "starting_structure": "a calculated one, made by putting other elements into a structure from the Materials Project or the Crystallography Open Database and relaxing it with the learned potential PET-OMat"}, "values": {"unscreened_plasma_energy_of_free_electrons_eV": null, "polarisation_of_plasmon_and_onset": "none, as they are those of the mean ε", "lowest_plasmon_eV": null, "interband_onset_eV": null, "reflectance_percent": {"450 nm": 50, "550 nm": 50, "633 nm": 52, "650 nm": 51}, "permittivity_at_633_nm": {"ε1": 12, "ε2": 25}, "dip_in_reflectance": {"wavelength_nm": 740, "reflectance_percent": 48}, "interband_ε2": {"0.5 eV": 16, "0.75 eV": 25, "1 eV": 30, "1.25 eV": 24, "1.5 eV": 20, "2 eV": 25, "3 eV": 19, "5 eV": 5.4}, "colour_CIELAB": {"L*": 77, "a*": 2, "b*": 1, "C*": 2}, "sunlight_absorbed_by_an_opaque_piece_percent": 49, "daylight_through_a_10_nm_film_percent": 21, "width_of_hyperbolic_range_eV": 0.0, "absorption_of_a_small_sphere_in_water_um2_per_um3": {"400 to 700 nm": 11, "700 to 1350 nm": 4.0}, "mean_interband_ε2_from_800_to_2500_nm": 24}, "ground_state": {"method": "r²SCAN", "program": "dft", "energy_above_hull_meV_per_atom": 44, "magnetic_order": "none"}, "notes_on_the_results": {"notes": ["In this method it is a semimetal, whose few free carriers depend on how the Fermi level is smeared. Their plasma energy comes out about 1.2 eV (1.1 across c and 1.2 along c), which is too rough to count as a value, and the plasmon gets none either.", "Up to 8 eV, the mean ε₂ of the transitions between bands has local peaks of 34 at 0.9 eV and 25 at 2.0 eV. It is already over 1 at 0.3 eV, the lowest energy that is looked at, so no onset is given.", "The absorption of a small sphere of it in water has no strong, clear peak between 0.5 and 5 eV, but rises to 86 μm² per μm³ by 5 eV. The sphere's plasmon needs ε₁ near −3.5 and a small ε₂.", "From 6.09 eV to 6.49 eV, ε₁ is negative for one polarisation and positive for another, and that is the widest of several such stretches. But to count as hyperbolic it has to be larger in size than ε₂ in both, and no such range is 0.05 eV wide. Within that stretch it comes nearest at 6.36 eV, where ε is 0.62 + 3.5i across c and −0.51 + 3.6i along c.", "The remaining notes are on the crystal's structure and ground state.", "Another structure of this formula, one from OQMD in space group P-31c, lies 29 meV per atom below the crystal."]}, "run_times": {"this_property": ["r²SCAN single point with independent-particle optics (10 atoms, 7×7×7 k-mesh, 153 bands, k·p interpolation between the k-points): 96 s on 4 vCPUs (AMD EPYC)."]}}